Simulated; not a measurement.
{"formula": "FeSi2", "space_group": "Cmce", "property": "relaxed structure and ground state", "method": {"name": "OFR2", "program": "VASP 6.6.1", "in_general": "The crystal is relaxed with density functional theory in VASP, a plane-wave PAW code, using OFR2, a meta-GGA functional that takes the density's Laplacian in place of the orbitals' kinetic energy, with spin. DFT starts from a learned potential's guess (PET-MAD or PET-OMat) where that lies near the starting structure, and from the starting structure too where the guess goes far. A few collinear magnetic orders are tried wherever a moment survives, and the relaxation keeps the starting symmetry unless such an order lowers it. All this is at 0 K, for perfectly ordered crystals, without zero-point energy, spin–orbit coupling, a Hubbard U or long-range dispersion forces. VASP gives the energies, forces and stresses, and our own optimiser moves the atoms and the cell, with the stress corrected for the finite cutoff. In our tests 14 of 17 magnets with up to four atoms gave a result, for 4 to 38 core-hours each, and most larger ones hadn't after three hours on 16 CPUs. Its stress missed its energy's slope by enough to move the volumes of elemental H, Mn and Fe by 4 to 5%, and its forces on Zr were noisy by up to 0.08 eV/Å. Two elements that it doesn't take here converged in it to energies that seem too low by over 0.1 eV per atom, and a compound could do the same.", "caveats": ["In our tests this functional took one or more elements, which it isn't run on, to energies that seem too low by over 0.1 eV per atom. A compound could do the same."]}, "structure": {"cell": {"a": 9.818, "b": 7.707, "c": 7.757}, "sites": [["Fe", "8d", 0.2167, 0, 0], ["Fe", "8f", 0, 0.1931, 0.1879], ["Si", "16g", 0.1266, 0.0444, 0.7271], ["Si", "16g", 0.1281, 0.2264, 0.4507]], "relaxed_in": "OFR2", "starting_structure": "a measured one from the Crystallography Open Database", "before_relaxation": {"space_group": "Cmce", "cell": {"a": 9.863, "b": 7.791, "c": 7.833}, "sites": [["Fe", "8d", 0.2146, 0, 0], ["Fe", "8f", 0, 0.1914, 0.1851], ["Si", "16g", 0.1273, 0.045, 0.7261], ["Si", "16g", 0.1282, 0.2254, 0.4488]]}}, "values": {"volume_Å3_per_atom": 12.23, "density_g_per_cm3": 5.07, "formation_energy_eV_per_atom": -0.404, "band_gap_eV": 0.82, "least_direct_gap_eV": 0.88, "magnetic_order": "none"}, "measured": ["Measured at an unlisted temperature: a = 9.863 Å, b = 7.791 Å and c = 7.833 Å (Dusausoy et al., Acta Crystallographica B 27, 1209, 1971; COD 2106045). The relaxed volume is 2.5% smaller. In the measured cell, the relaxed fractional coordinates put every atom within 0.03 Å of its measured place."], "notes_on_the_results": {"notes": ["Relaxed FeSi₂: space group Cmce, 24 atoms in the primitive cell, 12.23 Å³ per atom, 5.07 g/cm³", "Neighbours: Fe1 has 8 Si at 2.31 to 2.36 Å and 2 Fe at 2.98 Å. Fe2 has 8 Si (4 at 2.31, 2 at 2.39 and 2 at 2.41 Å) and 2 Fe at 2.98 Å. Si1 has 4 Fe at 2.31 to 2.39 Å and 5 Si at 2.45 to 2.56 Å. Si2 has 4 Fe (2 at 2.31, 1 at 2.35 and 1 at 2.41 Å) and 5 Si at 2.48 to 2.56 Å.", "Formation energy: −0.404 eV per atom, from ferromagnetic bcc Fe (space group Im-3m) and Si (space group Fd-3m).", "Magnetism: no moments survive from a start with parallel spins.", "Band gap (OFR2): 0.82 eV, indirect, from the zone-boundary point k = (1, 0, 0) to a point near k = (0.19, 0, 0.33). The least direct gap is 0.88 eV, at the zone-boundary point k = (1, 0, 0). Here k is in the reciprocal axes of the conventional cell."]}, "run_times": {"this_calculation": ["VASP, OFR2 single point (24 atoms, 16 k-points, spin-polarised, light settings): 11 min on 4 vCPUs (AMD EPYC).", "VASP, OFR2 single point (24 atoms, 72 k-points): 6.0 min on 16 vCPUs (AMD EPYC).", "The learned potential PET-OMat, finite-difference Hessian to precondition DFT's relaxation (24 atoms): 10 s on 4 vCPUs (AMD EPYC).", "VASP, OFR2 relaxation (24 atoms, 36 k-points, 4 steps): 6.6 min on 16 vCPUs (Intel Xeon).", "VASP, OFR2 single point with band energies (24 atoms, 72 k-points, bands at 118 k-points): 19 min on 16 vCPUs (AMD EPYC).", "Together these used 9.2 vCPU-hours."]}}